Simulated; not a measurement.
{"formula": "Li6Nd(BO3)3", "space_group": "P2_1/c", "property": "band gap", "method": {"name": "HSE06, without phonons or spin–orbit coupling", "program": "our DFT code"}, "notes": ["Real 4f levels can lie within the gap, and absorb light below it.", "The remaining notes are on the crystal's structure and ground state.", "Nd is calculated as trivalent, with its 4f electrons held in the core, so their moment and levels are left out. Its PAW file is pslibrary's, regenerated with an added f projector that was set by agreement with VASP."], "structure": {"cell": {"a": 7.275, "b": 16.527, "c": 6.746, "beta": 105.52}, "sites": [["Li", "4e", 0.0469, 0.0295, 0.1704], ["Li", "4e", 0.0564, 0.7029, 0.0523], ["Li", "4e", 0.1925, 0.5341, 0.0551], ["Li", "4e", 0.2119, 0.2052, 0.8681], ["Li", "4e", 0.3598, 0.0504, 0.9221], ["Li", "4e", 0.4282, 0.0028, 0.3249], ["Nd", "4e", 0.4193, 0.6893, 0.8483], ["B", "4e", 0.0559, 0.6129, 0.6869], ["B", "4e", 0.2097, 0.1183, 0.4963], ["B", "4e", 0.4172, 0.6335, 0.3385], ["O", "4e", 0.0343, 0.086, 0.4112], ["O", "4e", 0.0692, 0.6953, 0.7213], ["O", "4e", 0.1068, 0.0753, 0.9247], ["O", "4e", 0.2183, 0.5668, 0.7704], ["O", "4e", 0.2324, 0.1997, 0.5497], ["O", "4e", 0.3416, 0.6821, 0.1692], ["O", "4e", 0.3738, 0.0713, 0.5366], ["O", "4e", 0.4174, 0.5518, 0.3242], ["O", "4e", 0.4987, 0.172, 0.9759]], "relaxed_in": "r²SCAN", "starting_structure": "a calculated one from the Materials Project"}, "values": {"band_gap_eV": 6.34, "gap_type": "direct", "valence_top_at": "Γ", "conduction_bottom_at": "Γ", "least_direct_gap_eV": 6.34}, "ground_state": {"method": "r²SCAN", "program": "our DFT code", "energy_above_hull_meV_per_atom": 6, "band_gap_eV": 5.17, "magnetic_order_without_4f_moments": "none"}, "notes_on_the_results": {"on_the_method": {"known_error": "In our tests on 19 crystals other than halides to which it gave over 6 eV, HSE06 missed the measured gap, mostly an edge of absorption, by 0.65 eV on average, and was usually too narrow."}}, "run_times": {"this_property": ["Our DFT code, HSE06 single point with band energies (76 atoms, 10 k-points, bands at 6 k-points): 8.1 min on 32 vCPUs (AMD EPYC)."]}}